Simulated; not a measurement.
{"kind": "the pinning of a ferroelectric domain wall by a point defect", "material": "Hf₀.₅Zr₀.₅O₂ (ordered, in planes that alternate along c)", "phase": "the polar orthorhombic phase (Pca2₁), with its long axis a, its polar and spacer layers of oxygen stacked along b, and its polar axis c. Its non-polar parent is taken as the cubic fluorite", "condition": "on its own relaxed lattice", "wall": "180° wall on (010), with the tetragonal pattern kept and the polar layers in register", "domains": "B is A under the operation (−a,b,−c) about a cation's site of the cubic fluorite. The tetragonal pattern is the oxygen columns' alternating shift along a.", "route": "As the wall moves, each oxygen stays within its own tetrahedron of cations.", "defect": "Hf in place of Zr, neutral", "site": "at (0.5, 0, 0.5) of the non-polar parent's cell", "method": "Plane-wave PAW DFT at 0 K, with no applied field and no zero-point energy, in our DFT code, whose builds are named with the runs below. The main method is r²SCAN+rVV10, on whose forces the structures were relaxed. The periodic cell has 216 sites and two walls, and is 45 Å long. Its vectors are held at the clean cell's, midway through a step. The defect repeats every 7.3 Å along the wall, one to 53 Å², and every energy is for that area. One wall was put at 4 places, 5.0 Å apart. At each, the defect began on its own site, wherever the switching had carried that, and its diffusion wasn't searched. Deep in a domain the defect lies 13.9 Å or more from either wall. Each time DFT relaxed it, the learned potential PET-MAD then relaxed 11 shaken copies, and DFT tried the lowest other forms that it found, and those from the wall's other places, if any. PET-MAD also relaxed up to 8 starts each time with one nearby oxygen moved by about 1 Å. DFT tried up to three low forms from those, and any like forms from the other places, short of a hop, which lowered none of the structures. A wall's stated distance leaves out any slide or lean of under a fifth of a step. At its lowest place, the host's moves and any empty site count from a clean cell whose wall lies only about there, which can shift them by 0.1 Å or more. A climbing elastic band joins each place to the next. It began on the clean wall's path, and on another too where PET-MAD found a lower one from other orders of the moving rows. The values in r²SCAN, PBEsol, LDA and HSE06 are single points on the main method's structures, stretched to each one's own lattice, which tend to agree better than separate relaxations would. At this wall the LDA can favour the form halfway through a step, where it usually has no point. So its barriers, which count from a band's ends, can lie far under its highest climbs, as they did by 21 to 69% in three alloys that are rich in Zr. Our DFT code's energies are on a shifted 2×2×1 k-mesh, at a cutoff of 540 eV (510 in HSE06). Its search for lower electronic states was on for each of those points, which were closed shells, without spin.", "numerical_checks": "For 55 cases in AlN, GaN and ZnO, a cell of 1.5 or 2 times the area, with longer columns, changed 54 bindings by 0.012 eV on average (7% of their mean size, and 0.15 eV at most, though some under 0.04 eV rose by half or more), and one by 0.22 eV, or 46% (GaN's N vacancy with a charge of +3, which took another form in the wider cell). But the barrier through the defect, less the clean wall's, fell in 46 of the 47 that have one, on average by about 100% of its mean size, and in nine enough to change its sign. For three defects in PbTiO₃, at 2.25 times the area, those two changes were 27% and 87%. For six at HfO₂'s Pbca wall, at twice the area, they were 7% and 104%, and for a charged vacancy the second changed sign. At another of HfO₂'s (010) walls three bindings fell by 8 to 38%, most for a charged vacancy that had held the wall partway through a step. So barriers, and such bindings, hold only for the cell that is named. Other walls of fluorites, and the niobates, hadn't been compared so. In 16 cases VASP's bindings on the same structures differed by 4% on average. Three times as many shaken copies changed none of 15 defects in AlN, HfO₂ and PbTiO₃ by over 1 meV, but shakes can miss a lower form altogether. Only fluorites can have had such starts, and the method says if they did. ", "series": ["The 180° wall on (010), with the tetragonal pattern kept and the polar layers in register, moving so that each oxygen stays within its own tetrahedron of cations, in Hf₀.₅Zr₀.₅O₂ (ordered, in planes that alternate along c), on its own relaxed lattice, with a defect at (0.5, 0, 0.5) of the non-polar parent's cell, in a supercell of 216 sites, changing the defect", "The 180° wall on (010), with the tetragonal pattern kept and the polar layers in register, moving so that each oxygen stays within its own tetrahedron of cations, with Hf in place of a cation, neutral, at (0.5, 0, 0.5) of the non-polar parent's cell, in a supercell of 216 sites, changing the crystal"], "lab_check": "No measured wall energy, barrier or binding energy was found for HfO₂ or ZrO₂, so these values are unchecked. Of the first twelve 180° walls calculated in Hf₀.₅Zr₀.₅O₂, the main method's lowest is the one that is locally Pbca, which is the one that has been imaged (PMC8814215). That is a weak test, since earlier calculations agree. A preprint's line scans find more La at two of HfO₂'s walls than in the domains (arXiv:2603.15041), and our mark, set beforehand, was that La paired with a vacancy binds by over 0.05 eV at more than half of the walls. It does so at four of the six that were calculated, one of them by only 0.07 eV, and the other two give no binding, since the vacancy hops. That too is weak, as it tests only a sign, and our rule for telling a hop was settled after those runs.", "frame": "The wall lies in the xy plane, with the domain A above it and B below, and a step moves it upwards, so that B grows. From the non-polar parent, A's cations are shifted against its anions towards +x, and B's towards −x, and at a 90° wall both towards +z as well. A row is a line of atoms along x.", "meanings": "The binding energy is how far the lowest of the wall's places lies below the defect deep in the domain that it prefers. It's about zero or negative for a defect that repels the wall. The highest climb is the largest rise from any place to a later one as the wall passes, where steps beyond those calculated are taken to have the clean barrier.", "binding_energy_eV": {"r²SCAN+rVV10": 0.001, "r²SCAN": -0.001, "PBEsol": 0.0, "LDA": 0.0, "HSE06": -0.002}, "energy_deep_in_B_less_that_deep_in_A_eV": {"r²SCAN+rVV10": 0.0, "r²SCAN": -0.001, "PBEsol": 0.0, "LDA": 0.001, "HSE06": -0.002}, "clean_wall's_barrier_eV": {"r²SCAN+rVV10": 0.141, "r²SCAN": 0.158, "PBEsol": 0.127, "LDA": 0.08, "HSE06": 0.145}, "barrier_of_the_step_through_the_defect_upwards_and_downwards_eV": {"r²SCAN+rVV10": [0.197, 0.166], "r²SCAN": [0.209, 0.182], "PBEsol": [0.173, 0.149], "LDA": [0.138, 0.105], "HSE06": [0.183, 0.167]}, "highest_climb_to_pass_the_defect_upwards_and_downwards_eV": {"r²SCAN+rVV10": [0.197, 0.197], "r²SCAN": [0.21, 0.21], "PBEsol": [0.175, 0.176], "LDA": [0.138, 0.137], "HSE06": [0.188, 0.19]}, "agreement": "Every method puts the defect's binding energy to the wall within 0.02 of zero. The methods agree on the sign of the barrier of the step through the defect, as the mean of its two directions, less the clean wall's, and span 29% of the largest value. The methods agree on the sign of the highest climb to pass the defect, in the harder direction, less the clean wall's barrier, and span 24% of the largest value.", "as_the_wall_passes": {"states": ["defect deep in A", "wall 8.9 Å below the defect", "top of band 1", "wall 3.8 Å below the defect", "top of band 2", "wall 1.3 Å above the defect", "top of band 3", "wall 6.2 Å above the defect", "defect deep in B"], "energies_eV": {"r²SCAN+rVV10": [0.0, -0.001, 0.14, 0.0, 0.197, 0.031, 0.164, 0.005, 0.0], "r²SCAN": [0.0, 0.0, 0.156, 0.001, 0.209, 0.027, 0.177, 0.004, -0.001], "PBEsol": [0.0, 0.0, 0.128, 0.002, 0.175, 0.027, 0.146, 0.005, 0.0], "LDA": [0.0, 0.0, 0.08, 0.0, 0.138, 0.033, 0.104, 0.006, 0.001], "HSE06": [0.0, 0.0, 0.149, 0.005, 0.188, 0.021, 0.159, 0.003, -0.002]}}, "in_r²SCAN+rVV10": {"clean_wall_energy_mJ_per_m2": 368, "single_domain": {"lattice_Å": {"a": 5.251, "b": 5.039, "c": 5.063}, "change_of_polarisation_as_the_wall_passes_by_Berry_phases_µC_per_cm2": 107.8}, "deep_in_A": {"Hf in place of Zr": {"distances_to_the_nearest_counter_ions_Å": [2.03, 2.11, 2.14, 2.14, 2.15, 2.23, 2.23, 3.26], "Bader_charge": 2.73}, "furthest_move_of_a_host_atom": "O, by 0.02 Å"}, "deep_in_B": {"Hf in place of Zr": {"distances_to_the_nearest_counter_ions_Å": [2.03, 2.11, 2.14, 2.14, 2.15, 2.23, 2.23, 3.26], "Bader_charge": 2.73}, "furthest_move_of_a_host_atom": "O, by 0.02 Å"}, "at_the_lowest_of_the_wall's_places": {"Hf in place of Zr": {"distances_to_the_nearest_counter_ions_Å": [2.02, 2.11, 2.14, 2.14, 2.15, 2.23, 2.23, 3.25], "Bader_charge": 2.73}, "furthest_move_of_a_host_atom": "O, by 0.02 Å"}}, "from_the_last_filled_level_to_the_first_empty_one_on_the_k-mesh_deep_in_A_deep_in_B_and_at_the_lowest_place_eV": {"r²SCAN+rVV10": [4.5, 4.51, 4.49], "HSE06": [5.62, 5.63, 5.61], "with_the_walls_and_no_defect": {"r²SCAN+rVV10": 4.5, "HSE06": 5.62}}, "structure_in_r²SCAN+rVV10": {"about": "The atoms within 3.9 Å of the defect at the lowest of the wall's places, in Å from it.", "atoms": ["Hf 0.000 0.000 0.000", "O 0.698 0.846 -1.699", "O -1.268 1.386 0.967", "O 1.269 -1.048 1.363", "O 0.707 -1.770 -0.978", "O -1.816 -0.549 -1.008", "O -1.268 -1.229 1.362", "O 1.269 1.564 0.965", "O -1.845 2.081 -1.691", "Hf -2.526 -2.292 0.002", "Hf 2.534 -2.288 0.002", "O 3.238 -0.553 -1.011", "Hf -2.525 0.337 2.338", "Hf 2.534 0.335 2.339", "O 0.703 0.838 3.317", "Zr 0.003 -2.620 2.349", "Zr 0.005 2.627 2.344", "O 0.719 3.477 -0.985", "Hf 2.516 0.330 -2.690", "Hf -2.541 0.328 -2.691", "Zr -0.011 -2.611 -2.685", "Zr -0.013 2.636 -2.683", "Hf -2.529 2.963 0.002", "Hf 2.537 2.959 0.002"]}, "run_times": ["r²SCAN+rVV10 relaxation of the unit cell in our DFT code, with starts or steps proposed by the learned potential PET-MAD, and its Berry phases (12 atoms): 55 s on 8 vCPUs (AMD EPYC).", "r²SCAN+rVV10 relaxations and elastic bands of a clean wall in our DFT code, with starts or steps proposed by the learned potential PET-MAD (108 atoms): 3,581 s on 8 vCPUs (AMD EPYC).", "r²SCAN+rVV10 single points in our DFT code, with a search for lower electronic states (108 atoms): 784 s on 8 vCPUs (AMD EPYC).", "r²SCAN+rVV10 relaxations and elastic bands of the clean wall in the defect's cell, in our DFT code, with starts or steps proposed by the learned potential PET-MAD (216 atoms): 1,965 s on 32 vCPUs (AMD EPYC).", "r²SCAN+rVV10 relaxations of the defect with the wall at one place, in our DFT code, with starts or steps proposed by the learned potential PET-MAD, 6 runs (216 atoms): 204 to 257 s each on 16 vCPUs (AMD EPYC).", "r²SCAN+rVV10 relaxations in our DFT code, where the defect's forms at the wall's places differed, from each other's: 5 s on 16 vCPUs (AMD EPYC).", "a search by the learned potential PET-MAD for forms of the defect with one anion moved far, and r²SCAN+rVV10 relaxations in our DFT code of any low ones, 6 runs: 86 to 110 s each on 16 vCPUs (AMD EPYC).", "r²SCAN+rVV10 elastic bands of one step of the wall, in our DFT code, with starts or steps proposed by the learned potential PET-MAD, 3 runs (216 atoms): 1,303 to 1,598 s each on 16 vCPUs (AMD EPYC).", "r²SCAN+rVV10 single points in our DFT code, with a search for lower electronic states, 2 runs (216 atoms): 1,004 to 1,618 s each on 16 vCPUs (AMD EPYC).", "r²SCAN relaxation of the unit cell in our DFT code, with starts or steps proposed by the learned potential PET-MAD, and its Berry phases (12 atoms): 61 s on 8 vCPUs (AMD EPYC).", "r²SCAN single points in our DFT code, with a search for lower electronic states, 2 runs (216 atoms): 987 to 2,147 s each on 16 vCPUs (AMD EPYC).", "PBEsol relaxation of the unit cell in our DFT code, with starts or steps proposed by the learned potential PET-MAD, and its Berry phases (12 atoms): 62 s on 8 vCPUs (AMD EPYC).", "PBEsol single points in our DFT code, with a search for lower electronic states, 2 runs (216 atoms): 329 to 436 s each on 16 vCPUs (AMD EPYC, Intel Xeon).", "LDA relaxation of the unit cell in our DFT code, with starts or steps proposed by the learned potential PET-MAD, and its Berry phases (12 atoms): 55 s on 8 vCPUs (AMD EPYC).", "LDA single points in our DFT code, with a search for lower electronic states, 2 runs (216 atoms): 239 to 429 s each on 16 vCPUs (AMD EPYC).", "HSE06 relaxation of the unit cell in our DFT code, with starts or steps proposed by the learned potential PET-MAD (12 atoms): 60 s on 8 vCPUs (AMD EPYC).", "HSE06 single points in our DFT code, with a search for lower electronic states, 2 runs (216 atoms): 147 to 256 s each on one H200."]}